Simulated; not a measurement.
{"formula": "NdMn2O5", "space_group": "Pbam", "property": "relaxed structure and formation energy", "method": {"name": "r²SCAN+U (U = 1.7 eV on Mn)", "program": "our DFT code", "known_error": "On oxides and halides with a U in our tests, it missed measured formation enthalpies by 0.03 eV per atom and volumes by 1% on average. Its competing phases and elements may have used any of our builds. Put on one zero, their energies agreed within 0.13 meV per atom in nine of ten, but about one magnetic run in fifty ended in another state."}, "notes": ["The hull is built from a list of measured and predicted phases of these elements, in the same method. Most of those were relaxed by a learned potential and then loosely by DFT, which in a few left the potential's cell as it was.", "The energies of the metals with a U, and of O₂, F₂ and Cl₂, each have a shift that is fitted to measured formation enthalpies.", "A label such as Mn1 counts that element's sites, in the structure's order.", "The formation energy is relative to double hcp Nd, Mn's fitted energy and O₂'s fitted energy.", "Our list of phases has no other structure of this formula, so none was compared.", "Nd is calculated as trivalent, with its 4f electrons held in the core, so their moment and levels are left out. Its PAW file is pslibrary's, regenerated with an added f projector that was set by agreement with VASP.", "Holding 4f in the core leaves false steps in formation energy from one lanthanide to the next. In our tests against measurement, and relative to La₂O₃, the sesquioxides in plain r²SCAN are bound too weakly by 0.4 eV for each Pr, 0.25 for Nd and 0.1 for Sm, and too strongly by up to 0.1 for Tb to Er and 0.2 for Tm. Gd's and Lu's, with 4f in the valence, are 0.15 and 0.2 too weak on that scale. The steps are smaller in alloys. The energy above the hull mostly cancels these steps. A frozen 4f shell overstates the lanthanides' contraction. In our r²SCAN tests against measured cells, insulators' volumes were typically 2% too large with Pr or Nd and 1 to 2% too small with Dy to Tm, against 0.5% too large with Y, La or Lu.", "Its gap is called direct or indirect in the zone of the magnetic cell, which is twice as large as the crystal's primitive cell and folds its bands.", "In our tests on oxides, the gap in r²SCAN with a U missed measured ones by 0.5 eV on average, and was about as often too wide as too narrow.", "r²SCAN+U can choose the wrong magnetic order, or give one to a crystal that really has none."], "caution": "Some of these results are doubtful; see the notes after them.", "structure": {"cell": {"a": 7.518, "b": 8.65, "c": 5.728}, "sites": [["Nd", "4g", 0.1414, 0.3275, 0], ["Mn", "4e", 0, 0, 0.2577], ["Mn", "4h", 0.0888, 0.6492, 0.5], ["O", "4f", 0, 0.5, 0.2781], ["O", "4g", 0.1566, 0.0515, 0], ["O", "4h", 0.1515, 0.0626, 0.5], ["O", "8i", 0.0977, 0.7943, 0.2494]], "relaxed_in": "r²SCAN+U (U = 1.7 eV on Mn)", "before_relaxation": {"source": "a measured one from the Crystallography Open Database", "space_group": "Pbam", "cell": {"a": 7.497, "b": 8.609, "c": 5.696}, "sites": [["Nd", "4g", 0.1417, 0.3281, 0], ["Mn", "4e", 0, 0, 0.2625], ["Mn", "4h", 0.0922, 0.6479, 0.5], ["O", "4f", 0, 0.5, 0.289], ["O", "4g", 0.157, 0.062, 0], ["O", "4h", 0.146, 0.069, 0.5], ["O", "8i", 0.0966, 0.7919, 0.273]]}}, "values": {"formation_energy_eV_per_atom": -2.625, "energy_above_hull_meV_per_atom": 0, "band_gap_eV": 1.83, "gap_is_direct": false, "least_direct_gap_eV": 1.86, "density_g_per_cm3": 5.96, "volume_Å3_per_atom": 11.64, "magnetic_order_without_4f_moments": "antiferromagnetic", "kind_of_order_is_decided_in_this_method": true, "net_moment_without_4f_moments_μB_per_formula_unit": 0.0, "dimensions_of_bonding": 3, "is_polar": false, "nearest_neighbours_Å": {"Mn–O": 1.88, "Nd–O": 2.39}, "neighbours": {"Nd": "8 O at 2.39 to 2.53 Å", "Mn1": "6 O (2 at 1.88, 2 at 1.93 and 2 at 1.94 Å) [MnO₆ octahedron, angles 81 to 97°]", "Mn2": "5 O (2 at 1.91, 2 at 1.93 and 1 at 2.09 Å) [MnO₅ square pyramid]", "O1 and O2": "2 Mn at 1.93 to 1.94 Å (98 to 99° apart) and 2 Nd at 2.39 to 2.46 Å", "O3": "3 Mn (2 at 1.88 and 1 at 2.09 Å)", "O4": "2 Mn at 1.91 and 1.93 Å (125° apart) and 2 Nd at 2.44 and 2.53 Å"}, "shortest_distances_of_other_pairs_Å": {"Mn–Mn": 2.78, "Nd–Mn": 3.35, "Nd–Nd": 3.66}, "lowest_mixture_of_other_formulas": [{"formula": "Nd8Mn7O24", "space_group": "P-1", "share_of_atoms": 0.562, "formation_energy_eV_per_atom": -2.955, "structure_is_by_analogy": true}, {"formula": "MnO2", "space_group": "P4_2/mnm", "share_of_atoms": 0.245, "formation_energy_eV_per_atom": -1.836, "structure_is_from": "the Materials Project"}, {"formula": "NdMn7O12", "space_group": "Im-3", "share_of_atoms": 0.192, "formation_energy_eV_per_atom": -2.259, "structure_is_from": "the Materials Project"}], "energy_above_that_mixture_meV_per_atom": -78}, "measured": ["Measured at an unlisted temperature: a = 7.497 Å, b = 8.609 Å and c = 5.696 Å (Popov et al., Materials Research Bulletin 35, 1661, 2000; COD 1526275). The relaxed volume is 1.3% larger. In the measured cell, the relaxed fractional coordinates put every atom within 0.14 Å of its measured place. One Mn atom's 5 nearest O in the measured crystal lie at a mean of 1.88 Å, and in the relaxed one the same atoms lie at a mean of 1.95 Å. Either the calculation or the measurement may be at fault, since published coordinates are often much less sure than the cell.", "Measured: density 5.98 g/cm³ (X-ray).", "Measured: volume 11.49 Å³/atom (diffraction).", "Measured: volume 11.40 Å³/atom (293 K, diffraction)."], "notes_on_the_results": {"notes": ["DFT reaches this structure both by itself and after a learned potential has taken the relaxation's first steps. No distortion of lower symmetry was looked for, except any that an order of spins or orbitals brings, so the crystal may be unstable against one.", "Through its 8 O, Nd shares edges with 3 Nd and 6 Mn, and corners with 2 Nd and 4 Mn. Through its 6 O, Mn1 shares edges with 4 Nd and 2 Mn, and corners with 4 Mn (Mn–O–Mn 125 to 132°). Through its 5 O, Mn2 shares edges with 2 Nd and 1 Mn, and corners with 4 Nd and 4 Mn (Mn–O–Mn 125 to 132°).", "The relaxed crystal is itself among the listed phases, one from the Materials Project, and the Materials Project or the COD lists a sample in its space group.", "Occupations of the d shells' natural orbitals, out of 1 for each spin, with U = 1.7 eV on Mn: Mn1, majority 0.99 × 3, 0.52, 0.49 and minority 0.33, 0.30, 0.13, 0.12, 0.11; Mn2, majority 1.00, 0.99 × 2, 0.96, 0.46 and minority 0.26, 0.12, 0.09, 0.08 × 2.", "The electrons with a U may settle in several states, and this is the lowest that a search found in this cell."]}, "run_times": {"relaxation_and_ground_state": ["The learned potential PET-OMat, first guess at the structure, which DFT may not use (32 atoms): 10 s on 4 vCPUs (Intel Xeon).", "Our DFT code, r²SCAN+U single point, 11 runs (32 atoms, spin-polarised): from 23 s to 42 s (both of those: 24 k-points, light settings) on 4 vCPUs (AMD EPYC), summing to 6.2 min.", "Our DFT code, r²SCAN+U single point, 46 runs (spin-polarised): from 10 s (32 atoms, 24 k-points, light settings) to 81 s (64 atoms, 60 k-points) on 16 vCPUs (AMD EPYC), summing to 18 min.", "Our DFT code, r²SCAN+U search for the lowest filling of the orbitals, 3 runs (spin-polarised, light settings): from 36 s to 88 s (both of those: 32 atoms, 8 k-points) on 4 vCPUs (AMD EPYC), summing to 3.2 min.", "Our DFT code, r²SCAN+U relaxation, 4 runs (spin-polarised): from 22 s (32 atoms, 24 k-points, 6 steps) to 43 s (64 atoms, 12 k-points, 5 steps) on 16 vCPUs (AMD EPYC), summing to 2.0 min.", "Our DFT code, r²SCAN+U single point with band energies, 2 runs (64 atoms, 60 k-points, spin-polarised): 1.9 min (bands at 23 k-points) and 2.4 min (bands at 34 k-points) on 16 vCPUs (AMD EPYC).", "Together these used 7.1 vCPU-hours."]}}